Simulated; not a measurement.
{"formula": "CsRb2SrCl5", "space_group": "Immm", "property": "Bader charges", "method": {"name": "r²SCAN+rVV10, with Bader's analysis of the density", "program": "our DFT code", "known_error": "In our tests on over 100 crystals, our DFT code's and VASP's mean charges of an element differed by 0.01 e in the median, and by about 0.3 e at most, in perchlorates, where our DFT code's match a calculation with all the electrons."}, "notes": ["A Bader charge is not an oxidation state: in a salt it's usually smaller, and in an alloy it also counts how the atoms share the space.", "Our own script averages the atoms' charges, and gives any maximum of the density on a bond between two like atoms of a non-metal or metalloid to those atoms.", "The remaining notes are on the crystal's structure and ground state.", "The gap of a halide in r²SCAN+rVV10 is typically 25 to 35% too narrow, by our tests."], "structure": {"cell": {"a": 5.452, "b": 7.701, "c": 15.797}, "sites": [["Cs", "2a", 0, 0, 0], ["Rb", "4j", 0.5, 0, 0.2935], ["Sr", "2c", 0.5, 0.5, 0], ["Cl", "2d", 0.5, 0, 0.5], ["Cl", "8l", 0, 0.2511, 0.3678]], "relaxed_in": "r²SCAN+rVV10", "starting_structure": "a calculated one from the Alexandria database"}, "values": {"mean_charges_e": {"Cs": 0.9, "Rb": 0.87, "Sr": 1.59, "Cl": -0.84}, "mean_basin_volumes_Å3": {"Cs": 43.0, "Rb": 28.9, "Sr": 17.4, "Cl": 38.0}}, "ground_state": {"method": "r²SCAN+rVV10", "program": "our DFT code", "energy_above_hull_meV_per_atom": 58, "magnetic_order": "none"}, "notes_on_the_results": {"notes": ["The basins leave out 7% of the cell, where the density is under 0.001 electrons per bohr³."]}, "run_times": {"this_property": ["Our DFT code, r²SCAN+rVV10 single point with Bader charges (9 atoms, 135 k-points): 35 s on 4 vCPUs (Intel Xeon)."]}}